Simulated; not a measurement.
{"film": "amorphous In–Sn oxide (In:Sn = 9:1)", "defect": "an oxygen vacancy", "series": "Oxygen vacancies in amorphous In–Sn oxide (In:Sn = 9:1), from site to site", "method": "Plane-wave PAW DFT in our DFT code, at the one k-point (¼, ¼, ¼) and at the film's own fixed lattice. r²SCAN found the structures, with the middle of a smooth cutoff at 330 eV in the searches and then at 540 eV. HSE06, DD-PBE0 and HISS are single points at those structures, at 510 eV. DD-PBE0 has 1/ε∞ = 0.242 of exact exchange, by the film's calculated ε∞, and HISS is a double range-separated hybrid. An even number of electrons was relaxed without spin, and then tested for a lower magnetic state in r²SCAN, but in the hybrids only at saddles with a narrow gap. \"HSE06, relaxed\" is no single point, but has each structure converged again in HSE06. At each charge DFT relaxed starting structures about the site, and for a full shell that stayed there a learned potential proposed more. The lowest form at the site was taken, which needn't be the lowest in the cell. Where hops were searched, it then settled, step by step, into any lower minimum that it reaches with its electrons kept, either over less than 0.2 eV or, if that minimum is no hop away, by a way no higher than its lowest hop. Values are for the settled form unless they say otherwise. A vacancy lies at that O site of the perfect film which is left over when all O are matched to those by the least movement, so it can move while trapped electrons stay on some of the same metals. An ionised one often settles at another site, and its main level then includes that move. Annealing, which wasn't done, would let an ionised one find lower sites and the glass close up further about it, and so raise its levels. Where no other start held two electrons, some moved metals or an O by 1 to 3 Å to make room for them, and how fast such a form arises is unknown. A formation energy has the Fermi level at the conduction edge, counts O from ½O₂ and H from ½H₂ at rest, and has Kumagai and Oba's correction for a charge's images. A level (q/q′) is the Fermi level at which those charges tie. Levels are counted from the same method's conduction edge in the perfect cell, with its atoms at rest, so a negative one is in the gap and a positive one in the band. That edge is at Γ, from a 2×2×2 mesh. Electrons that spread over more than a quarter of the atoms are the band's, and give no value. Atoms' shares and charges, lengths and harmonic wavenumbers are r²SCAN's. A free energy adds the ideal gas and three modes for each atom that comes or goes, and no other change in the film's vibrations or edges. To see whether the glass itself had relaxed, each full shell's form was undone, with any missing O put back in the best of up to 25 holes. A form one hop away wasn't, and may include such a gain. It's the end of one of the lowest few hops, and others may end lower. A metal counts as bonded to O and to H within 2.65 and 2.45 Å for In and 2.6 and 2.35 Å for Sn. A bond to O is broken or made if it passes that by 0.15 Å on both sides. Coordinates are in Å from the O, the vacant site, the H or the middle of two H.", "film's_making": "The film is modelled by 6 cubic and periodic cells of 153 atoms, with no surface and no hydrogen of their own. They're fully oxidised (In at +3, Sn at +4), so no cation dopes them, and they have no carriers. A learned potential cooled each from a melt, at 30 K/ps from 1,900 to 700 K, at no pressure. Its cations began mixed at random, and cells so small can't show whether they would separate. 6 more of this film's cells were dropped for beginning to crystallise. r²SCAN relaxed the cells to zero pressure, though a cube keeps a shear stress, mostly of 1 to 2 GPa, and aged them: it put a vacancy (neutral, and +2) or a proton at each O, or a hydride beside each metal atom, relaxed, undid that and relaxed again, and kept forms that were over 0.04 eV lower with no O–O or metal–metal bond. A wider search can still find lower ones. A sputtered or ALD film isn't made so, and its structure may differ.", "known_errors": "A random sample of defects was repeated, across some tens of amorphous oxides of In or Sn with various other cations. At the same structures, 34 r²SCAN levels differed in VASP by 0.03 eV, and 70 formation energies by 0.05 (root mean squares; 2 and 4% of the gap). From each method's conduction edge, 136 levels lay on average 0.53 eV higher in r²SCAN than in the RPA with G₀W₀'s edge, and 0.38 higher in HSE06 (20 and 14% of G₀W₀'s gap). DD-PBE0's and HISS's differed from the RPA's by 2 and 4% of it (root mean squares), though their gaps are 19 and 23% wider. None of those was a one-electron level, or that of a hydroxyl's own search. The following tests are of the same methods in amorphous In–Ga–Zn oxides, and not in this film. At 34 sites r²SCAN's search was repeated with twice the effort and another seed. Of their 60 forms, 49 kept their energy within 0.05 eV. Seven came out lower, by up to 0.4 eV (about 30% of r²SCAN's gap), and four higher, by up to 0.75. Forms in five compositions were relaxed again in cells eight times as large, in r²SCAN at the lower cutoff and with no new search. Some bare vacancies then gave their electrons to the band, and fell by 0.4 to 1.5 eV (30% of r²SCAN's gap or more), so the small cell can hold forms that a film wouldn't. They were all three neutral ones whose filled level lay within 0.3 eV of the conduction edge, three of 13 from there to 0.7, and seven of nine at +1 within 0.6, but none of 13 deeper forms. With electrons kept at the defect, 39 levels moved by 0.05 eV (root mean square; 4% of that gap), and 81 formation energies by 0.06, but 20 others, in which more than five atoms move over 0.5 Å, by 0.18 (15%). Where the ionised vacancy barely stays at its site, how far it settles depends on the search. ", "lab_check": "Nothing that this method gives for defects in this film has been checked against measurements. Against six measured amorphous oxides with Sn or Mg, HSE06's gaps were on average 31% too narrow, and HISS's and DD-PBE0's 12 and 15% off (root mean squares). What follows is of the same method in oxides of In, Ga and Zn alone. We found no measured thermodynamic level or formation energy of this defect in an amorphous film, so those and their trends with composition are unchecked. In crystalline ZnO, each method makes the vacancy deep, with no stable +1 charge, as is observed. Its filled level's depth there was 32% (1.0 eV) less than its absorption peak's energy in HSE06, which misses our bar of 0.8 eV, and 9 to 11% less in DD-PBE0 and HISS. With no bar set, 53 neutral vacancies' filled levels in amorphous InGaZnO₄ were compared with the mean optical depths of states in two sorts of transistor, which were put down to vacancies only by comparison with DFT. On average HSE06's were 17 and 31% too shallow, DD-PBE0's 36 and 13% too deep, and HISS's within 15%. HSE06's gap of amorphous InGaZnO₄ is 21% under measured ones, and DD-PBE0's and HISS's are 8 to 9% over.", "cell": {"atoms": "In54 Sn6 O93", "side_Å": 12.64, "film's_density_g/cm³": 6.94}, "site": "cell 6, site 152 (In2Sn), an O that was chosen at random, apart from its cell's others", "that_O_in_the_perfect_film": {"its_metals_(and_how_many_O_each_has)": "Sn at 2.10 Å (6 O), In at 2.14 Å (6 O), In at 2.17 Å (6 O)", "Bader_charge_e": -1.3, "electron's_potential_energy_over_the_mean_at_O_eV": -0.22, "atoms_within_3.5_Å_xyz": "O 0.00 0.00 0.00; Sn 0.78 -0.67 1.82; In -0.21 1.99 -0.75; In 1.42 -1.01 -1.29; In -2.67 0.19 -0.15; O -1.78 1.95 1.00; O 2.30 -1.51 0.70; O -1.92 1.12 -1.87; O -0.15 -2.42 1.66; O 2.13 0.77 2.19; O 2.51 0.97 -1.70; O -0.61 -0.06 3.21; O 0.53 -0.48 -3.21; O 1.50 2.99 -0.06; O -2.89 -1.00 1.60"}, "cell's_gap_eV": {"r²SCAN": 0.89, "HSE06": 1.84, "DD-PBE0": 2.45, "HISS": 2.77, "HSE06, relaxed": 1.92}, "calculated_static_permittivity_in_the_correction": 17.5, "charges": [{"charge": "+2", "starting_structures": "23, of which 23 went to another place or bonding", "has_settled_at_another_O_site": {"its_metals_(and_how_many_O_each_has)": "In at 2.16 Å (5 O), In at 2.17 Å (6 O), In at 2.18 Å (6 O)", "Bader_charge_e": -1.29, "electron's_potential_energy_over_the_mean_at_O_eV": 0.91}, "from_the_chosen_site_Å": 5.81, "film's_change": {"furthest_move": "O by 3.32 Å", "move_over_0.5_Å": "4 O and 2 In", "bonds_broken": "7 In–O and 1 Sn–O", "bonds_made": "11 In–O and 1 Sn–O"}, "atoms_within_3.5_Å_xyz": "In 1.92 -1.43 -0.23; In 0.19 0.86 -2.42; O -1.66 1.46 -1.36; O -2.08 -1.56 -0.23; O 2.41 0.58 0.81; O 2.00 -0.03 -1.74; O 0.22 -0.28 2.76; O 0.42 -2.76 0.42; In 1.16 1.47 2.22; In -2.97 0.26 -0.26; O 0.85 2.57 -1.38; O -0.18 -1.26 -3.03; O -2.70 0.92 1.73; O -0.17 2.98 1.49; In -1.11 -2.69 -1.69; In 2.78 1.88 -0.85; In -0.91 3.31 -0.47", "formation_energy_eV": {"r²SCAN": 0.51, "HSE06": 0.51, "DD-PBE0": 1.07, "HISS": 1.44, "HSE06, relaxed": 0.61}, "of_which_the_images'_correction_in_r²SCAN_eV": 0.32}, {"charge": "+1", "starting_structures": "2, of which 1 gave electrons to the conduction band", "trapped_electrons": {"of_the_highest_filled_level": "Sn with 5 O has 10% (and gains 0.28 e), In with 5 O has 9% (and gains 0.19 e), In with 5 O has 9% (and gains 0.18 e)", "closest_of_those_metals": "Sn–In at 3.36 Å, against 3.20 in the perfect film"}, "film's_change": {"furthest_move": "O by 0.24 Å"}, "trapped_electrons'_Kohn–Sham_level_eV": {"r²SCAN": -0.01, "HSE06": -0.3, "DD-PBE0": -0.86, "HISS": -0.7, "HSE06, relaxed": -0.28}, "formation_energy_eV": {"r²SCAN": 3.82, "HSE06": 3.77, "DD-PBE0": 4.06, "HISS": 4.6, "HSE06, relaxed": 3.81}, "of_which_the_images'_correction_in_r²SCAN_eV": 0.1}, {"charge": "0", "starting_structures": "34, of which 9 gave electrons to the conduction band", "trapped_electrons": {"of_the_highest_filled_level": "Sn with 5 O has 11% (and gains 0.45 e), In with 5 O has 11% (and gains 0.34 e), In with 5 O has 10% (and gains 0.34 e)", "closest_of_those_metals": "Sn–In at 3.15 Å, against 3.20 in the perfect film"}, "film's_change": {"furthest_move": "In by 0.18 Å"}, "atoms_within_3.5_Å_xyz": "In -0.18 1.89 -0.74; Sn 0.83 -0.62 1.81; In 1.43 -0.97 -1.27; O -1.76 1.88 0.99; O -0.17 -2.34 1.56; O -1.89 1.04 -1.82; In -2.85 0.23 -0.15; O 2.36 -1.49 0.69; O 2.51 0.99 -1.71; O 2.21 0.79 2.17; O -0.59 -0.05 3.20; O 0.54 -0.48 -3.21; O 1.49 2.98 -0.06; O -2.93 -0.99 1.59", "trapped_electrons'_Kohn–Sham_level_eV": {"r²SCAN": -0.01, "HSE06": -0.35, "DD-PBE0": -0.92, "HISS": -0.72, "HSE06, relaxed": -0.49}, "formation_energy_eV": {"r²SCAN": 4.08, "HSE06": 3.92, "DD-PBE0": 3.94, "HISS": 4.49, "HSE06, relaxed": 3.91}}], "level_(+2/0)_from_the_conduction_edge_eV": {"r²SCAN": 1.79, "HSE06": 1.71, "DD-PBE0": 1.43, "HISS": 1.53, "HSE06, relaxed": 1.65}, "stable_charge_at_the_conduction_edge,_before_any_hop": {"r²SCAN": "+2", "HSE06": "+2", "DD-PBE0": "+2", "HISS": "+2", "HSE06, relaxed": "+2"}, "those_methods_agree_on_it": true, "levels_with_every_charge_at_the_chosen_site_eV": {"(+1/0)": {"r²SCAN": 0.26, "HSE06": 0.15, "DD-PBE0": -0.12, "HISS": -0.12, "HSE06, relaxed": 0.1}}, "notes": ["At charge +1, in r²SCAN, HSE06 and relaxed HSE06, the highest filled level lies over the conduction edge or within 0.6 eV of it, so in a larger cell the band may take its electrons.", "At charge 0, in r²SCAN, the highest filled level lies over the conduction edge or within 0.3 eV of it, so in a larger cell the band may take its electrons."], "note_on_the_runs": "A run of rough relaxations has up to four, with the time of all and the steps of the longest.", "run_times": ["rough r²SCAN relaxations of a search, in our DFT code, 28 runs (152 to 153 atoms): 67 to 1,576 s each on 4 vCPUs (AMD EPYC, Intel Xeon).", "relaxations with a learned potential, and not DFT (152 atoms): 6 s on one shared H100.", "r²SCAN relaxation and single point, in our DFT code, 5 runs (152 to 153 atoms): 204 to 478 s each on 8 vCPUs (AMD EPYC, Intel Xeon).", "single points in HSE06, DD-PBE0, HISS, with the search for lower states, in our DFT code, 4 runs (152 to 153 atoms): 37 to 107 s each on one H100.", "HSE06 relaxation and single point, in our DFT code, 4 runs (152 to 153 atoms): 20 to 75 s each on one H100.", "the molecule O₂ in each method, in our DFT code (2 atoms): 290 s on 8 vCPUs (AMD EPYC).", "r²SCAN force constants by finite differences, in our DFT code (153 atoms): 217 s on 8 vCPUs (AMD EPYC).", "single points in r²SCAN, HSE06, DD-PBE0, HISS, with the search for lower states, in our DFT code (153 atoms): 100 s on one H100.", "single points in HSE06, with the search for lower states, in our DFT code (153 atoms): 40 s on one H100."]}